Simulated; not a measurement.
{"formula": "Ca2MnTa2O8", "space_group": "C2/c", "property": "surface energy and band edges", "of": {"face": "(0 0 1)", "termination": "half a plane of O, with 2 O at 0.45 Å, O at 0.83 Å, Ca2MnTa2 at 1.34 Å, O at 1.84 Å, 2 O at 2.22 Å, 2 O at 2.69 Å and 2 O at 3.17 Å beneath it as cut"}, "method": {"name": "r²SCAN+U (U = 1.7 eV on Mn) on a slab, with HSE06 for the band edges that are marked so", "program": "dft", "known_error": "Magnets with a gap are untested, and on ten faces of other crystals ionisation energies were on average 0.8 eV too low in r²SCAN and 0.4 eV off in HSE06, and up to 1.7 and 1.1 too low. No slab in those tests had a U."}, "notes": ["The slab was started in the crystal's magnetic order, and no other was tried at the face.", "The moments are sizes, for each element's outermost atoms, however deep those lie. Each is within a sphere whose radius is about 0.4 of its atom's shortest bond, so a change in that bond at the face changes the value by that alone.", "The cut leaves half of one plane on each side, and a face that ends in a whole plane can have very different values.", "The cut breaks 10.0 Ca–O (2.22 to 2.85 Å), 6.6 Ta–O (2.00 to 2.02 Å) and 3.3 Mn–O (2.13 Å) bonds per nm², for the two new faces together.", "With a U, the d or f electrons at a face may have several states, and no other was sought.", "The slab is bare and stoichiometric. A learned potential (PET-OMat) chose its cut and starting positions, from which r²SCAN+U relaxed it, with its middle held. A reconstruction may have been missed.", "The values leave out spin–orbit coupling.", "The remaining notes are on the crystal's structure and ground state.", "In our tests on oxides of divalent Mn or Ni, the gap in r²SCAN with a U was mostly too narrow, by up to 1.8 eV.", "r²SCAN+U can choose the wrong magnetic order, or give one to a crystal that really has none."], "caution": "Some of these results are doubtful; see the notes after them.", "structure": {"cell": {"a": 18.979, "b": 6.353, "c": 5.442, "beta": 91.67}, "sites": [["Ca", "8f", 0.2093, 0.1742, 0.2446], ["Mn", "4e", 0, 0.1422, 0.25], ["Ta", "8f", 0.1136, 0.3528, 0.7529], ["O", "8f", 0.0586, 0.1519, 0.5898], ["O", "8f", 0.0717, 0.3785, 0.0847], ["O", "8f", 0.1829, 0.438, 0.4954], ["O", "8f", 0.1856, 0.155, 0.8429]], "relaxed_in": "r²SCAN+U (U = 1.7 eV on Mn)", "starting_structure": "a calculated one from the Materials Project", "slab": {"atoms": 156, "thickness_A": 16.3, "surface_cell": {"a": 10.01, "b": 12.71, "gamma": 71.5}}}, "values": {"surface_energy_J_per_m2": 0.85, "ionisation_energy_eV": 5.88, "electron_affinity_eV": 2.44, "ionisation_energy_hse06_eV": 6.5, "electron_affinity_hse06_eV": 2.08, "gap_at_face_eV": 3.44, "tensile_surface_stress_averaged_over_directions_N_per_m": 2.0, "outer_atoms_move_out_from_slab_middle_A": {"O": -0.05}, "moment_within_spheres_of_topmost_atoms_μB": {"Mn": 4.11}, "their_moment_within_spheres_in_the_crystal_μB": {"Mn": 4.23}}, "ground_state": {"method": "r²SCAN+U", "program": "dft", "energy_above_hull_meV_per_atom": 78, "magnetic_order": "antiferromagnetic"}, "notes_on_the_results": {"notes": ["The surface stress isn't converged with thickness: a thinner slab gives 1.4 N/m.", "Another cut of this face gives 0.85 J/m²."]}, "run_times": {"this_property": ["The learned potential PET-OMat, first guess at the structure, which DFT may not use (52 atoms): 11 s on 4 vCPUs (AMD EPYC).", "The learned potential PET-OMat, screening and relaxations of candidate slabs, 5 runs: from 9 s (at most 96 atoms) to 31 min (at most 200 atoms, 12 faces) on 16 vCPUs, summing to 43 min.", "r²SCAN+U relaxation in a fixed cell, 8 runs (spin-polarised, cell with vacuum): from 44 s (52 atoms, 6 k-points, 6 steps) to 6.4 min (104 atoms, 6 k-points, 8 steps) on 16 vCPUs, summing to 24 min.", "r²SCAN+U single point, 15 runs (spin-polarised): from 13 s (52 atoms, 16 k-points) to 2.8 min (156 atoms, 8 k-points, cell with vacuum) on 16 vCPUs, summing to 18 min.", "r²SCAN+U single point with band energies, 5 runs (spin-polarised): from 37 s (52 atoms, 12 k-points, bands at 1 k-point) to 8.8 min (104 atoms, 8 k-points, bands at 22 k-points, cell with vacuum) on 16 vCPUs, summing to 24 min.", "HSE06 single point with band energies (52 atoms, 12 k-points, bands at 3 k-points, spin-polarised): 2.2 min on 32 vCPUs (Intel Xeon).", "HSE06 single point, 4 runs (spin-polarised, cell with vacuum): from 2.3 min (52 atoms, 6 k-points) to 4.3 min (104 atoms, 3 k-points) on 16 vCPUs (AMD EPYC), summing to 12 min.", "Together these used 34 vCPU-hours.", "These runs were for 4 cuts of its faces together."]}}